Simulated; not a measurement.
{"material": "amorphous SiO₂/largely crystalline HfO₂ with an oxide layer of 75% P and 25% Sr", "family": "dipole layers between amorphous silica and largely crystalline hafnia", "design": {"dopant": "Sr", "codopant": "P", "share": 75}, "added_cations_1e14_per_cm2": {"P": 5.44, "Sr": 1.81}, "method": "Learned potentials made this structure. NEP89 quenched the two films, and PET-MAD relaxed them, and then, with every mass set to 25 u, melted the middle of the stack at 5000 K, held it at 3200 K for 4.5 ps, cooled it to 1400 K in 9 ps and then to 100 K, and relaxed it. r²SCAN at 500 eV (PAW, Γ point, dipole correction) then relaxed it for up to 12 steps, towards 0.12 eV/Å. Atoms tagged 0 stayed where the potentials put them, and those tagged 2 moved as one body. The undoped stacks' and crystalline oxides' values were calculated beforehand in the DFT code, with the same PAW files. A threshold shift is the vacuum step of a blank, which is the same stack with a layer of HfO₂, less this stack's. In trials with P alone, no chain of bonds joined the silica to the hafnia in 3 of 16 cells. The shift of such a cell is that of two separate faces with the oxide between them, and not of a bonded gate stack.", "check_against_measurements": "This method missed its check: for six elements, differences between mean shifts were 0.32 V off, where 0.25 was allowed and predicting no change gives 0.44. That supports a large change's direction, and not its size. The other quantities are unchecked. No measured shift was compared for P. Measured with Sr alone, in other stacks: the most negative of five caps of unknown dose (Kirsch et al., Applied Physics Letters, 2008), whose shifts were 0.25 to 0.6 V in size (Sivasubramani et al., VLSI Symposium 2007).", "limits": "There is no silicon channel, gate metal or fixed charge, and the layer was put at the interface by hand. The potentials have no explicit long-range electrostatics. PET-MAD's energies favour large dipoles more than r²SCAN's do, so it probably exaggerates differences between layers. The slab's free faces can set its gap. The melt's height is fixed by an assumed volume for each oxide, which the added thickness mostly repeats.", "note": "This is one small glass. Its step scatters from glass to glass by 0.6 to 1.2 V, depending on the layer, so only the mean of many is a prediction. A state's shares are as the DFT code divides it among the atoms, and another division would give other shares.", "zero_of_the_shifts": "The blank only adds HfO₂ to HfO₂, which should shift nothing, yet its vacuum step lies 0.26 ± 0.05 V from that of the stack with no layer, for an unknown cause. So the zero of these shifts is unsure by about that much, and those from the blank were mostly more negative than the measured ones.", "threshold_shift_of_all_cells_V": {"mean": -0.526, "standard_error": 0.096, "cells": 126, "mean_from_the_stack_with_no_layer": -0.262}, "r2SCAN": {"vacuum_step_hafnia_less_silica_eV": 0.583, "slab_gap_eV": 3.009, "highest_filled_state_shares": {"O": 0.93, "Si": 0.0, "Hf": 0.07, "Sr": 0.0, "P": 0.0}, "lowest_empty_state_shares": {"O": 0.73, "Si": 0.25, "Hf": 0.0, "Sr": 0.01, "P": 0.0}, "threshold_shift_V": -1.754, "largest_force_left_eV_per_angstrom": 0.087, "dopants": {"P": {"effective_coordination_number": 3.86, "oxygen_bond_angstrom": 1.534, "share_of_its_oxygens_on_Si": 0.09, "share_of_its_oxygens_on_Hf": 0.55}, "Sr": {"effective_coordination_number": 4.54, "oxygen_bond_angstrom": 2.44, "share_of_its_oxygens_on_Si": 0.0, "share_of_its_oxygens_on_Hf": 0.22}}, "Si_O_Si_bridges": 47, "oxygens_on_one_Si": 2, "O_O_bonds": 0}, "structure_from_the_learned_potentials": {"cell_angstrom": [10.5, 10.5, 30.0], "elements": "O O O O O Si Si O O O O O O O Si O O Si O O O Si Si Si Si O O Si O O O Si O Si O O O O O O O Si O O O Si O Si O O Si Si O O Si O Si O O Si Si O O O Si O Si O O Si O Si Hf Hf Hf Hf Hf O O O O Hf O O Hf O Hf Hf Hf O O O O Hf O Hf O O O O O O O O O O O O O O O Hf Hf O Hf O Hf O O O Hf O Hf O O O O Hf O Hf O Hf Hf Hf O O O O O O O O O Hf O O O O O O O Sr O O O O O P P Sr O P O P P P O O O", "tags": "1110111100111110000111101000101100000110110110000100000100101100011000012121212121222121221112221112222122112112122122121111221111112122122122111111111111111111111111111", "positions_angstrom": [[3.152, 8.548, 12.649], [2.263, 7.532, 10.371], [2.255, 4.627, 10.042], [6.349, 4.383, 5.783], [6.849, 8.96, 9.321], [3.185, 7.228, 11.657], [2.01, 4.488, 11.635], [4.732, 7.109, 11.257], [3.03, 7.819, 6.135], [0.044, 4.913, 8.513], [10.489, 0.168, 10.164], [8.206, 3.628, 12.078], [9.438, 10.016, 12.709], [6.167, 5.027, 11.491], [2.842, 10.068, 12.057], [4.617, 9.996, 6.304], [5.6, 1.878, 5.789], [1.66, 4.864, 8.57], [2.139, 3.711, 7.537], [2.59, 5.876, 12.364], [7.374, 7.401, 11.418], [6.7, 3.512, 11.449], [2.473, 8.83, 9.413], [7.954, 4.515, 6.047], [6.155, 6.468, 10.85], [3.749, 8.804, 8.484], [10.024, 2.492, 7.469], [2.183, 3.877, 5.916], [6.649, 2.908, 9.93], [4.959, 3.397, 7.862], [1.362, 10.451, 12.534], [9.686, 3.308, 11.486], [3.728, 3.622, 5.486], [8.817, 10.15, 6.183], [9.662, 0.844, 5.452], [1.021, 2.878, 5.321], [1.15, 9.013, 8.482], [5.576, 2.716, 12.303], [6.36, 6.407, 9.25], [2.187, 6.271, 7.974], [0.391, 4.356, 11.859], [4.123, 2.222, 11.783], [5.723, 0.973, 8.262], [9.283, 8.58, 9.982], [2.788, 10.03, 10.442], [6.803, 7.678, 8.334], [1.872, 5.429, 5.508], [10.202, 9.527, 8.966], [5.679, 7.827, 7.165], [3.864, 0.748, 12.439], [5.149, 3.364, 6.235], [10.038, 2.383, 5.841], [9.385, 9.998, 7.684], [8.171, 4.303, 7.662], [5.798, 0.552, 6.68], [4.197, 2.147, 10.147], [9.48, 3.697, 8.411], [8.848, 3.365, 5.301], [10.228, 1.921, 12.078], [4.233, 8.568, 6.97], [7.793, 8.748, 10.621], [9.402, 3.14, 9.908], [7.244, 10.468, 6.3], [8.555, 5.945, 5.53], [9.135, 7.288, 6.25], [2.875, 3.22, 12.151], [5.379, 2.357, 9.045], [8.223, 7.359, 7.609], [0.26, 7.228, 6.428], [1.817, 6.752, 6.463], [8.934, 8.699, 5.448], [0.02, 0.385, 11.778], [0.986, 1.276, 24.263], [7.592, 4.83, 20.245], [3.58, 3.026, 23.178], [10.274, 9.944, 16.842], [8.829, 6.526, 23.155], [2.148, 4.599, 20.114], [2.464, 4.775, 22.882], [6.105, 6.057, 20.771], [7.709, 4.777, 22.87], [4.213, 4.714, 20.494], [4.951, 3.03, 24.651], [7.393, 10.02, 24.688], [6.245, 1.275, 24.274], [6.254, 10.096, 20.972], [3.581, 6.528, 23.175], [9.138, 1.426, 19.92], [8.827, 10.026, 23.154], [2.138, 3.024, 24.699], [2.617, 8.018, 18.33], [0.923, 7.107, 20.438], [4.978, 8.418, 19.505], [6.246, 4.776, 24.271], [10.195, 3.026, 24.63], [0.99, 4.774, 24.265], [3.53, 10.096, 21.122], [9.072, 10.173, 21.096], [3.568, 6.603, 21.116], [4.99, 1.282, 22.693], [4.991, 8.276, 22.691], [7.394, 6.526, 24.686], [2.136, 6.526, 24.692], [4.892, 0.734, 18.898], [7.71, 8.276, 22.867], [10.238, 1.28, 22.673], [8.723, 3.183, 21.006], [3.648, 2.667, 21.014], [10.238, 8.28, 22.675], [8.963, 4.56, 16.468], [5.423, 6.359, 16.609], [6.247, 8.274, 24.27], [9.87, 8.596, 20.084], [7.394, 3.027, 24.688], [0.99, 8.277, 24.262], [8.862, 6.419, 21.044], [3.579, 10.029, 23.174], [4.95, 10.029, 24.646], [1.156, 9.616, 20.492], [2.135, 10.027, 24.695], [5.523, 1.467, 20.574], [0.588, 2.148, 19.76], [2.843, 8.308, 20.286], [7.297, 1.074, 19.269], [10.196, 6.527, 24.629], [4.95, 6.528, 24.651], [6.024, 3.473, 20.379], [6.371, 8.066, 20.906], [1.648, 6.456, 16.634], [1.678, 2.19, 17.682], [0.66, 3.929, 17.542], [0.416, 5.232, 20.571], [8.827, 3.027, 23.155], [2.017, 0.97, 20.566], [2.462, 1.278, 22.88], [10.238, 4.774, 22.677], [8.855, 8.51, 15.994], [2.465, 8.28, 22.882], [4.988, 4.781, 22.692], [9.748, 10.314, 18.676], [10.194, 10.032, 24.628], [7.709, 1.276, 22.876], [7.756, 8.465, 19.477], [6.256, 9.872, 18.676], [6.958, 5.229, 18.329], [0.103, 8.03, 18.062], [8.985, 2.707, 18.109], [1.482, 8.932, 16.299], [4.441, 5.096, 18.549], [7.397, 9.416, 14.12], [5.278, 2.048, 15.224], [7.649, 2.64, 15.683], [5.65, 3.84, 16.79], [7.311, 9.975, 11.636], [2.466, 0.747, 18.731], [9.524, 4.969, 19.02], [6.517, 9.46, 16.559], [7.77, 9.52, 15.716], [1.468, 7.76, 17.337], [3.504, 6.519, 15.203], [3.343, 2.761, 16.739], [9.642, 4.056, 17.7], [8.51, 0.364, 15.914], [7.944, 10.413, 13.01], [4.487, 3.175, 15.802], [5.631, 5.25, 17.584], [4.03, 4.272, 14.875], [0.634, 1.162, 16.441], [7.725, 1.308, 13.38]]}, "structure_after_r2SCAN": {"cell_angstrom": [10.5, 10.5, 30.0], "elements": "O O O O O Si Si O O O O O O O Si O O Si O O O Si Si Si Si O O Si O O O Si O Si O O O O O O O Si O O O Si O Si O O Si Si O O Si O Si O O Si Si O O O Si O Si O O Si O Si Hf Hf Hf Hf Hf O O O O Hf O O Hf O Hf Hf Hf O O O O Hf O Hf O O O O O O O O O O O O O O O Hf Hf O Hf O Hf O O O Hf O Hf O O O O Hf O Hf O Hf Hf Hf O O O O O O O O O Hf O O O O O O O Sr O O O O O P P Sr O P O P P P O O O", "tags": "1110111100111110000111101000101100000110110110000100000100101100011000012121212121222121221112221112222122112112122122121111221111112122122122111111111111111111111111111", "positions_angstrom": [[3.163, 8.551, 12.618], [2.254, 7.53, 10.364], [2.262, 4.632, 10.031], [6.349, 4.383, 5.783], [6.858, 8.978, 9.274], [3.175, 7.224, 11.656], [2.002, 4.482, 11.626], [4.71, 7.082, 11.22], [3.03, 7.819, 6.135], [0.044, 4.913, 8.513], [10.482, 0.168, 10.147], [8.207, 3.612, 12.06], [9.445, 9.968, 12.646], [6.193, 5.037, 11.486], [2.847, 10.068, 12.056], [4.617, 9.996, 6.304], [5.6, 1.878, 5.789], [1.66, 4.864, 8.57], [2.139, 3.711, 7.537], [2.589, 5.863, 12.35], [7.35, 7.437, 11.391], [6.702, 3.513, 11.449], [2.47, 8.832, 9.419], [7.954, 4.515, 6.047], [6.151, 6.475, 10.848], [3.749, 8.804, 8.484], [10.024, 2.492, 7.469], [2.183, 3.877, 5.916], [6.648, 2.92, 9.919], [4.959, 3.397, 7.862], [1.364, 10.447, 12.521], [9.686, 3.299, 11.483], [3.728, 3.622, 5.486], [8.817, 10.15, 6.183], [9.662, 0.844, 5.452], [1.021, 2.878, 5.321], [1.15, 9.013, 8.482], [5.569, 2.726, 12.283], [6.361, 6.411, 9.244], [2.187, 6.271, 7.974], [0.387, 4.354, 11.831], [4.119, 2.22, 11.782], [5.723, 0.973, 8.262], [9.286, 8.557, 9.948], [2.777, 10.036, 10.434], [6.803, 7.678, 8.334], [1.872, 5.429, 5.508], [10.202, 9.527, 8.966], [5.679, 7.827, 7.165], [3.87, 0.747, 12.42], [5.149, 3.364, 6.235], [10.038, 2.383, 5.841], [9.385, 9.998, 7.684], [8.171, 4.303, 7.662], [5.798, 0.552, 6.68], [4.194, 2.141, 10.138], [9.48, 3.697, 8.411], [8.848, 3.365, 5.301], [10.224, 1.91, 12.064], [4.233, 8.568, 6.97], [7.798, 8.76, 10.578], [9.406, 3.13, 9.898], [7.244, 10.468, 6.3], [8.555, 5.945, 5.53], [9.135, 7.288, 6.25], [2.852, 3.2, 12.112], [5.378, 2.357, 9.053], [8.223, 7.359, 7.609], [0.26, 7.228, 6.428], [1.817, 6.752, 6.463], [8.934, 8.699, 5.448], [0.026, 0.376, 11.768], [1.136, 0.865, 24.018], [7.766, 4.43, 19.998], [3.73, 2.616, 22.933], [10.358, 9.454, 16.596], [8.978, 6.115, 22.91], [2.316, 4.182, 19.868], [2.614, 4.364, 22.637], [6.298, 5.659, 20.545], [7.859, 4.366, 22.625], [4.367, 4.314, 20.264], [5.101, 2.62, 24.406], [7.543, 9.61, 24.443], [6.395, 0.864, 24.029], [6.374, 9.718, 20.698], [3.731, 6.117, 22.93], [9.278, 0.996, 19.67], [8.976, 9.615, 22.909], [2.287, 2.613, 24.454], [2.666, 7.598, 18.055], [1.091, 6.672, 20.2], [5.083, 8.02, 19.237], [6.396, 4.365, 24.026], [10.345, 2.615, 24.385], [1.14, 4.363, 24.02], [3.646, 9.662, 20.879], [9.211, 9.767, 20.851], [3.738, 6.206, 20.866], [5.14, 0.872, 22.448], [5.141, 7.866, 22.446], [7.544, 6.116, 24.441], [2.286, 6.116, 24.446], [5.034, 0.366, 18.663], [7.86, 7.865, 22.622], [10.387, 0.869, 22.428], [8.897, 2.774, 20.752], [3.805, 2.254, 20.766], [10.388, 7.869, 22.43], [9.148, 4.168, 16.231], [5.605, 6.025, 16.377], [6.397, 7.863, 24.025], [9.966, 8.134, 19.901], [7.544, 2.616, 24.443], [1.139, 7.866, 24.017], [9.066, 6.016, 20.784], [3.729, 9.618, 22.929], [5.1, 9.618, 24.401], [1.269, 9.178, 20.224], [2.285, 9.616, 24.45], [5.659, 1.098, 20.339], [0.742, 1.685, 19.472], [2.949, 7.884, 20.022], [7.441, 0.702, 19.015], [10.346, 6.116, 24.384], [5.1, 6.117, 24.406], [6.187, 3.096, 20.109], [6.426, 7.669, 20.672], [1.651, 5.869, 16.572], [1.794, 1.666, 17.457], [0.821, 3.42, 17.253], [0.585, 4.8, 20.344], [8.977, 2.616, 22.91], [2.146, 0.516, 20.344], [2.612, 0.868, 22.635], [10.388, 4.364, 22.432], [8.858, 8.117, 15.643], [2.615, 7.869, 22.636], [5.138, 4.37, 22.447], [9.841, 9.881, 18.408], [10.344, 9.621, 24.383], [7.859, 0.865, 22.631], [7.864, 8.049, 19.284], [6.383, 9.496, 18.468], [7.125, 4.855, 18.083], [0.134, 7.574, 17.858], [9.126, 2.313, 17.868], [1.473, 8.29, 15.984], [4.6, 4.835, 18.343], [7.375, 9.274, 13.912], [5.349, 1.721, 15.036], [7.708, 2.28, 15.702], [5.725, 3.509, 16.607], [7.346, 10.032, 11.515], [2.619, 0.262, 18.514], [9.73, 4.55, 18.763], [6.577, 9.121, 16.338], [7.821, 9.194, 15.495], [1.478, 7.232, 17.142], [3.542, 6.172, 15.2], [3.458, 2.373, 16.602], [9.83, 3.642, 17.452], [8.614, -0.009, 15.746], [7.949, 10.365, 12.93], [4.556, 2.827, 15.642], [5.784, 4.927, 17.372], [4.062, 3.931, 14.741], [0.834, 0.588, 16.175], [7.732, 1.245, 13.343]]}, "run_times": ["melt and quench of 2 cells with the learned potential PET-MAD, 64 runs (169 atoms): 3,320 to 8,867 s each on 4 vCPUs (AMD EPYC).", "r²SCAN relaxation, 127 runs (169 atoms): 142 to 1,340 s each on 16 vCPUs (AMD EPYC, Intel Xeon).", "HSE06 single point, 4 runs (169 atoms): 420 to 1,516 s each on 16 vCPUs (AMD EPYC, Intel Xeon)."]}